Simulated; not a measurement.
{"formula": "MgGa2Se4", "space_group": "I-4", "property": "Seebeck coefficient against doping and temperature", "of": {"carriers": "electrons"}, "method": {"name": "Boltzmann equation at a constant relaxation time, on HSE06's bands with spin–orbit coupling, as our own script fitted them to its levels and r²SCAN's", "program": "The DFT code and BoltzTraP2 26.3.1", "known_error": "In our only tests with gaps over 1 eV in r²SCAN, on three oxides and TiCoSb, whose gaps reach 2.2 eV, it fell short of all 14 measured coefficients, typically by a third."}, "notes": ["BoltzTraP2 interpolated the bands from 228 k-points that symmetry leaves distinct, and misses further points near the edges by about 1 meV.", "Each mass is that of one parabolic band with as many electrons and the same conductivity or Seebeck coefficient.", "The values without an axis are for grains of all orientations side by side.", "While one sign of carrier conducts, the coefficient depends on how the relaxation time changes with energy, and not on its length. The second set of values has scattering in proportion to the density of states, which in doped crystals missed measurements by more, nearly always falling short, and sometimes had the wrong sign.", "Doping only moves the Fermi level in the static crystal's bands, which is crude at 10²¹ per cm³. Phonon drag and polarons are left out, and whether the crystal can be so doped or so heated isn't calculated.", "The remaining notes are on the crystal's structure and ground state.", "The gap in r²SCAN+rVV10 is typically 20 to 30% too narrow, by our tests."], "caution": "Some of these results are doubtful; see the notes after them.", "values": {"net_doping_per_cm3": [1e+18, 1e+19, 1e+20, 1e+21], "seebeck_coefficient_microvolt_per_K": {"300 K": [-291, -119, -32, null], "600 K": [-382, -195, -65, null], "900 K": [-441, -249, -105, null]}, "seebeck_coefficient_with_scattering_by_density_of_states_microvolt_per_K": {"300 K": [-241, -81, -10, null], "600 K": [-327, -144, -22, null], "900 K": [-378, -188, -37, null]}, "seebeck_coefficient_by_axis_microvolt_per_K": {"a": {"300 K": [-292, -120, -32, null], "600 K": [-383, -195, -66, null], "900 K": [-442, -250, -107, null]}, "c": {"300 K": [-290, -118, -31, null], "600 K": [-380, -193, -63, null], "900 K": [-438, -246, -99, null]}}, "conductivity_over_relaxation_time_1e18_per_ohm_m_s": {"300 K": [0.13, 1.3, 9.8, null], "600 K": [0.12, 1.2, 9.5, null], "900 K": [0.11, 1.1, 8.9, null]}, "conductivity_over_relaxation_time_by_axis_1e18_per_ohm_m_s": {"a": {"300 K": [0.14, 1.4, 11, null], "600 K": [0.13, 1.3, 10, null], "900 K": [0.12, 1.2, 9.7, null]}, "c": {"300 K": [0.11, 1.1, 8.0, null], "600 K": [0.1, 1.0, 7.8, null], "900 K": [0.094, 0.92, 7.2, null]}}, "fermi_level_above_the_conduction_band_bottom_eV": {"300 K": [-0.02, 0.07, 0.32, null], "600 K": [-0.1, 0.04, 0.31, null], "900 K": [-0.2, -0.01, 0.29, null]}, "conductivity_mass_in_electron_masses": {"300 K": [0.21, 0.22, 0.29, null], "600 K": [0.23, 0.24, 0.3, null], "900 K": [0.25, 0.26, 0.32, null]}, "seebeck_mass_in_electron_masses": {"300 K": [0.2, 0.21, 0.23, null], "600 K": [0.21, 0.21, 0.24, null], "900 K": [0.22, 0.23, 0.27, null]}, "highest_power_factor_over_relaxation_time_1e10_W_per_m_K2_s": {"300 K": 1.8, "600 K": 5.4, "900 K": 17}, "doping_at_that_power_factor_per_cm3": {"300 K": 8e+18, "600 K": 3e+20, "900 K": 3e+20}, "seebeck_coefficient_at_that_power_factor_microvolt_per_K": {"300 K": -131, "600 K": -54, "900 K": -92}, "with_a_coefficient_of_at_least_100_microvolt_per_K": {"highest_power_factor_over_relaxation_time_1e10_W_per_m_K2_s": {"600 K": 4.9, "900 K": 9.9}, "doping_at_that_power_factor_per_cm3": {"600 K": 2e+19, "900 K": 1e+20}, "seebeck_coefficient_at_that_power_factor_microvolt_per_K": {"600 K": -136, "900 K": -101}}, "gap_of_these_bands_eV": 2.83}, "structure": {"cell": {"a": 5.719, "c": 10.741}, "sites": [["Mg", "2a", 0, 0, 0], ["Ga", "2b", 0, 0, 0.5], ["Ga", "2c", 0, 0.5, 0.25], ["Se", "8g", 0.2308, 0.2445, 0.6357]], "relaxed_in": "r²SCAN+rVV10", "starting_structure": "a calculated one, made by putting other elements into a structure from the Materials Project or the Crystallography Open Database and relaxing it with the learned potential PET-OMat"}, "ground_state": {"method": "r²SCAN+rVV10", "program": "dft", "energy_above_hull_meV_per_atom": 0, "magnetic_order": "none"}, "notes_on_the_results": {"notes": ["The bands are r²SCAN's, corrected by a fit to HSE06's own levels at 37 k-points. Near the edges the fit misses a point that is left out of it by about 2 meV, on average.", "The bands have a gap of 2.83 eV, against a gap of 2.42 eV in r²SCAN with spin–orbit coupling.", "Within 0.3 eV of their bottom, the conduction bands have minima at Γ (one valley).", "A null Seebeck coefficient at one doping is where the Fermi level would lie over 0.5 eV beyond the gap, which wasn't calculated.", "The highest power factor is sought among the dopings of 10¹⁷ to 10²¹ per cm³ that give the coefficient the carriers' own sign, and leave the Fermi level within 0.5 eV of the gap. At 600 and 900 K it is still rising at one of those limits. At 600 and 900 K its coefficient is under 100 μV/K in size, so the carriers' own conduction of heat would leave a poor thermoelectric.", "The remaining notes are on the crystal's structure and ground state.", "Learned potentials relaxed some other structures of this formula and put them higher, and DFT didn't calculate them, so one may still be lower."]}, "run_times": {"this_property": ["r²SCAN single point, 2 runs (7 atoms): 7 s (4×4×4 k-mesh) and 14 s (245 k-points) on 4 vCPUs (AMD EPYC).", "r²SCAN single point with band energies, 5 runs (7 atoms, 4×4×4 k-mesh): from 8 s (bands at 15 k-points) to 14 s (bands at 62 k-points) on 4 vCPUs (AMD EPYC), summing to 53 s.", "r²SCAN+SOC single point with band energies, 3 runs (7 atoms, 4×4×4 k-mesh): from 15 s (bands at 39 k-points) to 31 s (bands at 123 k-points) on 16 vCPUs (AMD EPYC), summing to 72 s.", "r²SCAN+SOC single point with band energies (7 atoms, 4×4×4 k-mesh, bands at 6 k-points): 16 s on 4 vCPUs (AMD EPYC).", "Gaussian-process model of a hybrid's correction to the bands, 3 runs: 1 to 2 s each on 4 vCPUs (Intel Xeon), summing to 4 s.", "HSE06+SOC single point with band energies, 2 runs (7 atoms, 3×3×3 k-mesh, light settings): 89 s (bands at 13 k-points) and 2.0 min (bands at 18 k-points) on 16 vCPUs (AMD EPYC).", "BoltzTraP2, band interpolation and Boltzmann transport (7 atoms, 14 bands, 228 irreducible k-points): 6 s on 4 vCPUs (Intel Xeon).", "BoltzTraP2, band interpolation and search for valleys (7 atoms, 14 bands, 228 irreducible k-points): 3 s on 4 vCPUs (Intel Xeon).", "Together these used 82 vCPU-minutes."]}}